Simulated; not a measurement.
{"formula": "KNi(SO4)2", "space_group": "P-3", "property": "band gap", "method": {"name": "HSE06, without phonons or spin–orbit coupling", "program": "dft", "known_error": "In our tests on 44 magnetic insulators of 3d metals, HSE06 missed the measured gap, mostly an edge of absorption, by 0.7 eV on average, and was usually too wide."}, "notes": ["Whether the gap is direct is judged in the zone of the magnetic cell, which is twice as large as the crystal's primitive cell and folds its bands.", "HSE06 can hold up moments and open a false gap in a compound that is really a metal, as many with one d electron or a mixed valence are.", "The remaining notes are on the crystal's structure and ground state.", "r²SCAN+U can choose the wrong magnetic order, or give one to a crystal that really has none."], "caution": "The crystal's structure or ground state is in some doubt; see the notes after the results.", "values": {"band_gap_eV": 1.15, "gap_type": "indirect", "least_direct_gap_eV": 1.21, "sizes_of_the_largest_moments_within_atomic_spheres_μB": {"Ni": 1.21}}, "structure": {"cell": {"a": 4.745, "c": 7.998}, "sites": [["K", "1a", 0, 0, 0], ["Ni", "1b", 0, 0, 0.5], ["S", "2d", "1/3", "2/3", 0.29], ["O", "2d", "1/3", "2/3", 0.1076], ["O", "6g", 0.0529, 0.3559, 0.3494]], "relaxed_in": "r²SCAN+U (U = 2.4 eV on Ni)", "starting_structure": "a calculated one from the Alexandria database"}, "ground_state": {"method": "r²SCAN+U", "program": "dft", "energy_above_hull_meV_per_atom": 54, "band_gap_eV": 0.17, "magnetic_order": "antiferromagnetic"}, "notes_on_the_results": {"notes": ["The remaining notes are on the crystal's structure and ground state.", "A distortion to a lower symmetry strains the crystal by up to 1.9% and shifts atoms by up to 0.05 Å, which is averaged out in the structure that is given."]}, "run_times": {"this_property": ["HSE06 single point with band energies, 3 runs (24 atoms, 45 k-points, spin-polarised): from 96 s (bands at 15 k-points) to 3.5 min (bands at 8 k-points) on 16 vCPUs (Intel Xeon), summing to 7.0 min."]}}